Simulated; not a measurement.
{"formula": "HfNiBC", "space_group": "P4/nmm", "property": "optical response and colour of a metal", "method": {"name": "r²SCAN", "program": "dft", "known_error": "In our tests on 21 metals, its reflectance near 633 nm missed the measured one by 4 percentage points in the median, but by 19 to 28 in copper, TiN and AuAl₂, and in an earlier test by 38 in VN."}, "notes": ["The spectrum is that of independent particles, without local fields or spin–orbit coupling. The free electrons' damping isn't calculated, but taken as 0.1 eV. The transitions between bands are smeared by 0.1 eV, and their lifetimes, which would smooth peaks and dips, are left out.", "A reflectance is a flat surface's at normal incidence, and the colour is that of its mirror reflection in daylight. They and ε are means over polarisations. The film is free-standing and has that mean ε, and the sunlight is AM1.5G. The sphere is far smaller than the wavelength, and a value for a range is a mean over photon energy.", "The lowest plasmon is taken as the first energy at which ε₁ rises through zero with an ε₂ under 2, or under 5 if that zero is sharp. The strongest peak of energy loss can lie far higher."], "values": {"unscreened_plasma_energy_of_free_electrons_eV": 4.86, "least_unscreened_plasma_energy_over_polarisations_eV": 4.25, "polarisation_of_plasmon_and_onset": "along c", "lowest_plasmon_eV": 6.35, "interband_onset_eV": null, "reflectance_percent": {"450 nm": 45, "550 nm": 47, "633 nm": 53, "650 nm": 54}, "permittivity_at_633_nm": {"ε1": -3.6, "ε2": 16}, "interband_ε2": {"0.5 eV": 21, "0.75 eV": 14, "1 eV": 21, "1.25 eV": 26, "1.5 eV": 24, "2 eV": 15, "3 eV": 11, "5 eV": 9.1}, "plasmonic_quality_−ε1/ε2_at_633_nm": 0.23, "colour_CIELAB": {"L*": 75, "a*": 4, "b*": 3, "C*": 5}, "sunlight_absorbed_by_an_opaque_piece_percent": 45, "daylight_through_a_10_nm_film_percent": 32, "width_of_hyperbolic_range_eV": 0.0, "absorption_of_a_small_sphere_in_water_um2_per_um3": {"400 to 700 nm": 17, "700 to 1350 nm": 6.3}, "mean_interband_ε2_from_800_to_2500_nm": 21}, "structure": {"origin_choice": 2, "cell": {"a": 3.342, "c": 7.454}, "sites": [["Hf", "2c", 0.25, 0.25, 0.3422], ["Ni", "2a", 0.75, 0.25, 0], ["B", "2c", 0.25, 0.25, 0.8388], ["C", "2c", 0.25, 0.25, 0.6346]], "relaxed_in": "r²SCAN", "starting_structure": "a calculated one from the Alexandria database"}, "ground_state": {"method": "r²SCAN", "program": "dft", "energy_above_hull_meV_per_atom": 32, "magnetic_order": "none"}, "notes_on_the_results": {"notes": ["The free electrons' plasma energy is 4.86 eV (4.3 across c and 5.9 along c). The plasmon is given for light polarised along c, where the crystal conducts best. That polarisation's ε₁ first rises through zero at 1.10 eV, but with an ε₂ of 34 that is too damped to count as a plasmon. The lowest zero that is sharp, or has little loss, is the plasmon at 6.35 eV. By axis, the lowest plasmons are: none under 8 eV (a zero at 0.98 eV is too damped) across c and 6.35 eV (a zero at 1.10 eV is too damped) along c.", "Up to 8 eV, the mean ε₂ of the transitions between bands has local peaks of 27 at 1.3 eV and 9.5 at 4.2 eV. For light polarised along c, the ε₂ of the transitions between bands is already over 1 at 0.3 eV, the lowest energy that is looked at, so no onset is given. A clear window, in which it stays under 1 just above the plasmon, is looked for only where the plasmon lies under 5 eV.", "At 633 nm, by axis, ε is −0.52 + 13i across c and −9.8 + 22i along c. Depending on the polarisation, it reflects 47% across c and 65% along c, a contrast of 17 points by the unrounded values.", "The absorption of a small sphere of it in water has no strong, clear peak between 0.5 and 5 eV, but rises to 43 μm² per μm³ by 5 eV. The sphere's plasmon needs ε₁ near −3.5 and a small ε₂.", "From 2.03 eV to 3.86 eV, ε₁ is negative for one polarisation and positive for another, and that is the widest of several such stretches. But to count as hyperbolic it has to be larger in size than ε₂ in both, and no such range is 0.05 eV wide. Within that stretch it comes nearest at 2.74 eV, where ε is 4.9 + 11i across c and −6.3 + 14i along c."]}, "run_times": {"this_property": ["r²SCAN single point with independent-particle optics (8 atoms, 648 k-points, 324-point k-mesh for the optics, 103 bands, k·p interpolation between the k-points): 90 s on 4 vCPUs (AMD EPYC)."]}}